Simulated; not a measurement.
{"property": "core-level binding energies and their shifts (XPS)", "surface": "bare C54-TiSi₂(001)", "species": "SF6 (sulfur hexafluoride), after a reaction on the surface. It is split into F3S (bonded to the surface's Si) and 3 × F (bonded to the surface's Ti). Within the adsorbate 3 S–F bonds opened.", "series": ["Core levels of the products of the adsorption of fluorinating gases on bare C54-TiSi₂(001), changing the gas", "Core levels of the products of the adsorption of compounds of S on bare C54-TiSi₂(001), changing the ligands", "Core levels of the products of the adsorption of the compounds MF6 on bare C54-TiSi₂(001), changing the central atom M", "Core levels of the products of the adsorption of SF6 on bare silicides and aluminides, changing the compound"], "slab": "The slab was cut from the bulk crystal, with 4 atomic layers. The lowest 2 are held at the bulk's places. Here its cell has 32 Ti, 64 Si, S and 6 F in all, on 1.57 nm², which makes 0.64 of the added species per nm². This four-layer slab takes a slight (2×1) distortion, which is calculated and not a measured one. The clean face is metastable, as a rearranged form of a slab of 96 atoms lies about 1.1 eV lower in r²SCAN+rVV10.", "definition": "A binding energy is the energy that takes one electron out of that atom's core shell, with the other electrons relaxed and the nuclei held, as in the main line of an X-ray photoelectron spectrum (XPS). It counts from the Fermi level. For a shift from a gas, the clean face's work function is added. A shift is this line less the other, so that a positive one is a higher binding energy. Its initial-state part is the change in the depth of the shell's Kohn–Sham level without a hole, and its final-state part is the rest, which is negative where the hole is better screened. Satellites, multiplets and vibrations are left out.", "method": "Plane-wave PAW DFT in VASP 6.6.1, in r²SCAN, RPBE and PBEsol, all on that one structure, with a cutoff of 450 eV, real-space projectors, Gaussian smearing of 0.15 eV, a Γ-centred 3×3 mesh, and the Coulomb kernel cut off across the vacuum. The PAW files are Ti_sv, Si_GW, S_GW and F. Each energy is the difference of two self-consistent total energies, with and without the hole (ΔSCF). The hole is spherical and has no spin, and the rest of the core is frozen. The runs have no spin. The electron goes to the Fermi level. Our own classical correction, for a charge and its mirror image with the calculated dipole, takes out the repulsion of the hole's periodic images. Charges are Bader's, from critic2, and count the hole's own. They're only a rough guide to a shift, since a hole makes its atom's basin swell, and the border between two atoms of one element moves easily. So a species' gain of Bader electrons overstates what the hole draws from the slab, most of all where its atom is bonded to the surface. A bond here is a distance within about 0.4 Å of the sum of two covalent radii.", "scale": "The calculation gives only differences, so each functional is made to match one measured line of each element, which no shift depends on: S 2p3/2 at 170.2 eV in H2S gas (as given by Jolly, 1980); F 1s at 694.31 eV in HF gas (as given by Beach, 1985); Ti 2p3/2 at 453.8 eV from the Fermi level in titanium (as given by the X-Ray Data Booklet); Si 2p3/2 at 107.1 eV in SiH4 gas (our estimate from the 107.3 eV that Ozaki et al., 2016 give for Si 2p, which we take for the doublet's centre).", "known_errors": "Our lab check was on faces of metals, clean and with atoms or small molecules. r²SCAN missed 19 measured shifts of the substrate's own top atoms by 0.07 eV on average, or 20% of their mean size (RPBE by 0.06 eV and PBEsol by 0.06 eV), and by 0.1 at most, and had the right sign in 15 of the 15 of 0.2 eV or more. It missed 34 binding energies by 0.20 eV on average, or 0.05% (RPBE by 0.26 eV and PBEsol by 0.27 eV), and by 0.7 at most. In a change of those from one species or surface to another it missed by 0.29 eV, or 23% of the changes' mean size. That met our own marks. It had no case like this one, with such a species on this sort of substrate, so these values' errors may be larger. The scale of Ti is set in a metallic crystal, and carries over to other materials less well. On such scales r²SCAN's binding energies of gases were off from measurements by -0.1 to +0.1 eV for Sn, -1.2 to -0.3 eV for Ti, -1.1 to -0.3 eV for Cr, +0.3 to +0.4 eV for Fe and +0.2 to +0.9 eV for Co (at most 0.3%), and no other element was tested. A distance between such a line and another element's has that error too, and shifts between like compounds should be surer. On the molecules by which we chose the PAW files, r²SCAN's shifts differed on average from those of all-electron PySCF, whose whole core relaxes, by 0.29 eV for S (6%; 6 molecules; 0.05 eV in the final-state part alone), 0.03 eV for F (3%; 8 molecules; 0.01 eV in the final-state part alone), 0.09 eV for Ti (3%; 3 molecules; 0.10 eV in the final-state part alone) and 0.18 eV for Si (7%; 6 molecules; 0.11 eV in the final-state part alone). In tests on Al, Cu or Ru, a line moved by 0.02 eV on average and 0.07 at most with the holes twice as far apart, at the same coverage (6 holes, in PBEsol); by 0.01 eV on average and 0.02 at most with a finer k-mesh (6 holes, in PBEsol); by 0.04 eV on average and 0.14 at most with a cutoff of 600 eV and exact projectors (6 holes, in r²SCAN). At the top of a tall species the holes' distance moved one by 0.11 eV. No thicker slab of a metal was tested. No shift of a surface species from a free molecule was checked against measurements, and such a one also has the error of the face's vacuum level. The lines are for this coverage, and include the field of the species in the other cells. In three PBEsol tests outside metals, a quarter of the coverage moved a line by 0.14 to 0.37 eV, or 14 to 27% of the species' change to the vacuum level. A line also depends on its structure: bonds 0.02 Å shorter moved one molecule's Hf 4f by 0.22 eV.", "substrate": {"about": "Its own lines are of a hole in a supercell of 108 atoms of the bulk crystal, at the slab's calculated lattice. The scales' crystals have lattices of their own, so even a pure metal's line can differ a little from the one that sets its scale.", "binding_energy_eV": {"Ti 2p3/2": {"r²SCAN": 453.35, "RPBE": 453.39, "PBEsol": 453.36}, "Si 2p3/2": {"r²SCAN": 98.97, "RPBE": 99.08, "PBEsol": 99.16}}, "clean_face's_work_function_eV": {"r²SCAN": 3.76, "RPBE": 3.66, "PBEsol": 3.84}, "work_function_with_the_species_in_r²SCAN_eV": 5.07}, "lines": [{"line": "S 2p3/2", "atom": "S1", "which_is": "S in F3S, bonded to 3 F, and to Si of the surface", "atoms_like_it_with_itself": 1, "bond_lengths_ang": {"F": [1.58, 1.59, 1.73], "surface Si": [2.52]}, "height_over_the_clean_face's_outermost_heavy_atom_ang": 2.7, "binding_energy_eV": {"r²SCAN": 166.55, "RPBE": 166.37, "PBEsol": 166.38}, "shifts": [{"from": "free SF6's S bonded to 6 F", "eV": {"r²SCAN": -9.78, "RPBE": -9.53, "PBEsol": -9.35}, "initial-state_part_in_r²SCAN_eV": -5.71, "final-state_part_in_r²SCAN_eV": -4.07}], "in_r²SCAN": {"bader_charge_without_and_with_the_hole_e": [1.79, 1.23], "species'_gain_of_bader_electrons_with_the_hole": 1.04, "correction_for_the_hole's_images_already_included_eV": 0.0}}, {"line": "F 1s", "atom": "F2", "which_is": "F, bonded to Ti of the surface", "atoms_like_it_with_itself": 3, "bond_lengths_ang": {"surface Ti": [1.81]}, "height_over_the_clean_face's_outermost_heavy_atom_ang": 1.9, "binding_energy_eV": {"r²SCAN": 683.83, "RPBE": 683.76, "PBEsol": 683.89}, "shifts": [{"from": "free SF6's F bonded to S", "eV": {"r²SCAN": -7.29, "RPBE": -7.17, "PBEsol": -7.06}, "initial-state_part_in_r²SCAN_eV": -3.38, "final-state_part_in_r²SCAN_eV": -3.91}], "in_r²SCAN": {"bader_charge_without_and_with_the_hole_e": [-0.68, -0.01], "species'_gain_of_bader_electrons_with_the_hole": 0.46, "range_of_the_like_atoms'_initial-state_shifts_from_this_one_eV": [-0.14, 0.0], "correction_for_the_hole's_images_already_included_eV": -0.01}}, {"line": "F 1s", "atom": "F3", "which_is": "F in F3S, bonded to S", "atoms_like_it_with_itself": 1, "bond_lengths_ang": {"S": [1.73]}, "height_over_the_clean_face's_outermost_heavy_atom_ang": 4.4, "doubt": "The hole draws much of an electron from the slab, although it lies over 4 Å above the surface. That state may be weak in a spectrum, whose main line would then lie higher.", "binding_energy_eV": {"r²SCAN": 683.56, "RPBE": 683.59, "PBEsol": 683.68}, "shifts": [{"from": "free SF6's F bonded to S", "eV": {"r²SCAN": -7.56, "RPBE": -7.34, "PBEsol": -7.27}, "initial-state_part_in_r²SCAN_eV": -3.82, "final-state_part_in_r²SCAN_eV": -3.74}], "in_r²SCAN": {"bader_charge_without_and_with_the_hole_e": [-0.6, 0.02], "species'_gain_of_bader_electrons_with_the_hole": 0.72, "correction_for_the_hole's_images_already_included_eV": -0.11}}, {"line": "F 1s", "atom": "F4", "which_is": "F in F3S, bonded to S", "atoms_like_it_with_itself": 2, "bond_lengths_ang": {"S": [1.59]}, "height_over_the_clean_face's_outermost_heavy_atom_ang": 2.8, "binding_energy_eV": {"r²SCAN": 686.38, "RPBE": 686.24, "PBEsol": 686.32}, "shifts": [{"from": "free SF6's F bonded to S", "eV": {"r²SCAN": -4.74, "RPBE": -4.69, "PBEsol": -4.63}, "initial-state_part_in_r²SCAN_eV": -1.2, "final-state_part_in_r²SCAN_eV": -3.54}], "in_r²SCAN": {"bader_charge_without_and_with_the_hole_e": [-0.67, -0.01], "species'_gain_of_bader_electrons_with_the_hole": 0.74, "correction_for_the_hole's_images_already_included_eV": -0.02}}, {"line": "Ti 2p3/2", "atom": "Ti5", "which_is": "surface Ti bonded to 8 Si, and to F of the species", "atoms_like_it_with_itself": 3, "bond_lengths_ang": {"Si": "2.65 to 2.92", "species F": [1.81]}, "height_over_the_clean_face's_outermost_heavy_atom_ang": 0.1, "binding_energy_eV": {"r²SCAN": 454.47, "RPBE": 454.43, "PBEsol": 454.4}, "shifts": [{"from": "the substrate's own line", "eV": {"r²SCAN": 1.11, "RPBE": 1.04, "PBEsol": 1.03}, "initial-state_part_in_r²SCAN_eV": 1.3, "final-state_part_in_r²SCAN_eV": -0.19}], "in_r²SCAN": {"bader_charge_without_and_with_the_hole_e": [1.49, 1.08], "range_of_the_like_atoms'_initial-state_shifts_from_this_one_eV": [-0.01, 0.06], "correction_for_the_hole's_images_already_included_eV": 0.0}}, {"line": "Si 2p3/2", "atom": "Si6", "which_is": "surface Si bonded to 2 Si and 4 Ti, and to S of the species", "atoms_like_it_with_itself": 1, "bond_lengths_ang": {"Si": [2.55, 2.57], "Ti": [2.65, 2.74, 2.88, 2.92], "species S": [2.52]}, "height_over_the_clean_face's_outermost_heavy_atom_ang": 0.2, "binding_energy_eV": {"r²SCAN": 99.19, "RPBE": 99.28, "PBEsol": 99.39}, "shifts": [{"from": "the substrate's own line", "eV": {"r²SCAN": 0.21, "RPBE": 0.2, "PBEsol": 0.23}, "initial-state_part_in_r²SCAN_eV": 0.27, "final-state_part_in_r²SCAN_eV": -0.06}], "in_r²SCAN": {"bader_charge_without_and_with_the_hole_e": [-0.26, -0.85], "correction_for_the_hole's_images_already_included_eV": 0.0}}], "agreement_of_the_functionals": {"shifts_whose_sign_they_agree_on": 6, "shifts_whose_sign_they_disagree_on": 0, "their_mean_span": "0.19 eV, or 4% of the shifts' mean size"}, "clean_face's_top_atoms'_binding_energies_in_r²SCAN_eV": ["Si bonded to 2 Si and 4 Ti, 0.1 Å deep: 99.04", "Ti bonded to 8 Si, 0.1 Å deep: 453.74", "Ti bonded to 10 Si, 2.2 Å deep: 453.35", "Ti bonded to 10 Si, 2.1 Å deep: 453.68", "Si bonded to 2 Si and 5 Ti, 2.2 Å deep: 99.11"], "structure": {"about": "In Å, with z along the outward normal. The atoms with lines are numbered, and the rest of the species and the slab's nearest atoms follow.", "cell_ang": [[12.547, 0.0, 0.0], [-1.763, 12.492, 0.0], [0.0, 0.0, 21.0]], "atoms": ["S1 0.00 0.00 0.00", "F2 -1.83 -1.88 -0.77", "F3 0.05 -0.05 1.73", "F4 0.82 1.35 0.15", "Ti5 -1.99 -1.82 -2.57", "Si6 -0.19 0.46 -2.47", "F 2.61 -0.37 -0.78", "F -5.63 1.43 -0.77", "F -1.47 0.55 0.18", "Ti -5.55 1.39 -2.56", "Ti 2.61 -0.24 -2.58", "Si -2.70 0.74 -2.79", "Si 1.64 2.24 -2.79", "Si -1.48 -3.08 -4.85", "Si -0.58 1.57 -4.85", "Ti -1.06 2.95 -2.81", "Si -2.43 -0.49 -4.87", "Si -1.10 -4.37 -2.76", "Ti 0.29 -0.98 -4.76", "Si -3.70 -4.02 -2.81", "Si -4.69 -1.10 -2.79", "Si 0.85 -2.46 -2.81", "Ti -4.20 -2.56 -4.85", "Si 3.46 -2.91 -2.72", "Si 2.08 1.07 -4.87", "Si -6.44 4.04 -2.73", "Si 5.30 -0.93 -2.81", "Si 4.22 2.09 -2.79", "Si -3.82 3.58 -2.82"]}, "run_times": ["the ground state of a slab in VASP, in PBEsol and then RPBE and then r²SCAN (103 atoms): 2,644 s on 16 vCPUs (AMD EPYC).", "a core hole of a slab in VASP, in PBEsol and then RPBE and then r²SCAN, 6 runs (103 atoms): 2,290 to 3,711 s each on 16 vCPUs (AMD EPYC, Intel Xeon)."]}